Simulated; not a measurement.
{"material": "amorphous SiO₂/largely crystalline HfO₂ with an oxide layer of 75% V and 25% Be", "family": "dipole layers between amorphous silica and largely crystalline hafnia", "design": {"dopant": "Be", "codopant": "V", "share": 75}, "added_cations_1e14_per_cm2": {"Be": 1.81, "V": 5.44}, "method": "Learned potentials made this structure. NEP89 quenched the two films, and PET-MAD relaxed them, and then, with every mass set to 25 u, melted the middle of the stack at 5000 K, held it at 3200 K for 4.5 ps, cooled it to 1400 K in 9 ps and then to 100 K, and relaxed it. r²SCAN at 500 eV (PAW, Γ point, dipole correction) then relaxed it for up to 12 steps, towards 0.12 eV/Å. Atoms tagged 0 stayed where the potentials put them, and those tagged 2 moved as one body. The undoped stacks' and crystalline oxides' values were calculated beforehand in the DFT code, with the same PAW files. A threshold shift is the vacuum step of a blank, which is the same stack with a layer of HfO₂, less this stack's.", "check_against_measurements": "This method missed its check: for six elements, differences between mean shifts were 0.32 V off, where 0.25 was allowed and predicting no change gives 0.44. That supports a large change's direction, and not its size. The other quantities are unchecked. No measured shift was compared for Be. No measured shift was compared for V.", "limits": "There is no silicon channel, gate metal or fixed charge, and the layer was put at the interface by hand. The potentials have no explicit long-range electrostatics. PET-MAD's energies favour large dipoles more than r²SCAN's do, so it probably exaggerates differences between layers. The slab's free faces can set its gap. The melt's height is fixed by an assumed volume for each oxide, which the added thickness mostly repeats.", "note": "This is one small glass. Its step scatters from glass to glass by 0.6 to 1.2 V, depending on the layer, so only the mean of many is a prediction. A state's shares are as the DFT code divides it among the atoms, and another division would give other shares.", "zero_of_the_shifts": "The blank only adds HfO₂ to HfO₂, which should shift nothing, yet its vacuum step lies 0.26 ± 0.05 V from that of the stack with no layer, for an unknown cause. So the zero of these shifts is unsure by about that much, and those from the blank were mostly more negative than the measured ones.", "threshold_shift_of_all_cells_V": {"mean": 0.0, "standard_error": 0.072, "cells": 127, "mean_from_the_stack_with_no_layer": 0.265}, "r2SCAN": {"vacuum_step_hafnia_less_silica_eV": -1.156, "slab_gap_eV": 1.821, "highest_filled_state_shares": {"O": 0.94, "Si": 0.0, "Hf": 0.05, "V": 0.01, "Be": 0.0}, "lowest_empty_state_shares": {"O": 0.24, "Si": 0.0, "Hf": 0.02, "V": 0.74, "Be": 0.0}, "threshold_shift_V": 0.101, "largest_force_left_eV_per_angstrom": 0.087, "dopants": {"Be": {"effective_coordination_number": 2.9, "oxygen_bond_angstrom": 1.537, "share_of_its_oxygens_on_Si": 0.5, "share_of_its_oxygens_on_Hf": 0.17}, "V": {"effective_coordination_number": 3.97, "oxygen_bond_angstrom": 1.739, "share_of_its_oxygens_on_Si": 0.18, "share_of_its_oxygens_on_Hf": 0.59}}, "Si_O_Si_bridges": 44, "oxygens_on_one_Si": 8, "O_O_bonds": 0}, "structure_from_the_learned_potentials": {"cell_angstrom": [10.5, 10.5, 29.0], "elements": "O Si O O O Si Si Si Si O O Si O O Si O O Si O O O Si O O O O O Si Si Si O O O O O Si O Si O Si O O O Si Si O O O Si Si O O Si O Si O O O O O O Si O O Si O O O O O O Si Hf O O Hf O Hf O Hf O O Hf O Hf O O O O O Hf Hf Hf O O Hf O O O Hf O Hf O Hf O O O O Hf Hf Hf Hf O Hf O O O Hf O O O O O Hf O Hf O O O O Hf O O O O Hf O O O O O Hf O O O O O O O O V O O O V Be O O V O V O V O Be O O O V", "tags": "0001011010000111101011011110001101000101110000011001111010000110010101112222112111222211111122212211222211112211122221122121221111122111212222111111111111111111111111111", "positions_angstrom": [[9.705, 2.914, 5.121], [5.353, 4.503, 6.531], [2.316, 9.972, 5.645], [5.787, 3.81, 10.53], [0.91, 6.389, 7.461], [0.495, 6.24, 10.45], [5.321, 10.436, 11.472], [0.956, 6.766, 5.862], [0.763, 6.547, 13.618], [6.154, 0.969, 7.727], [7.594, 1.298, 5.559], [10.492, 2.656, 8.271], [0.578, 3.699, 7.175], [7.84, 8.294, 10.394], [4.824, 2.533, 10.818], [1.392, 7.417, 9.743], [2.339, 10.036, 9.956], [9.18, 1.547, 5.897], [5.366, 10.046, 9.881], [6.654, 5.392, 6.152], [1.005, 3.332, 12.001], [2.569, 9.493, 11.487], [1.204, 1.643, 8.649], [1.996, 1.746, 13.921], [7.447, 7.298, 12.98], [5.807, 1.484, 11.586], [8.856, 3.675, 12.184], [7.882, 5.614, 7.158], [3.874, 9.891, 6.182], [2.011, 6.292, 8.647], [0.565, 6.186, 12.053], [6.654, 6.141, 9.937], [5.508, 2.968, 6.014], [3.036, 4.088, 13.673], [10.183, 0.298, 5.548], [0.75, 9.684, 6.111], [4.953, 0.424, 5.479], [8.007, 6.968, 9.494], [9.308, 1.839, 7.496], [2.321, 2.85, 12.801], [10.262, 10.229, 9.993], [3.498, 2.742, 11.692], [0.666, 5.363, 5.039], [6.073, 1.426, 6.161], [3.725, 6.947, 6.344], [9.153, 5.271, 6.313], [5.13, 4.514, 8.152], [1.492, 5.092, 9.66], [10.025, 2.898, 11.426], [10.303, 4.247, 5.854], [4.221, 5.457, 5.887], [9.958, 3.101, 9.781], [1.076, 0.047, 9.067], [9.015, 9.453, 12.307], [6.298, 4.696, 9.287], [3.804, 10.355, 7.746], [9.876, 1.354, 11.923], [2.442, 7.147, 5.408], [4.506, 8.368, 6.107], [0.769, 9.697, 7.744], [0.193, 8.203, 5.645], [7.663, 8.593, 11.981], [6.334, 9.459, 12.235], [7.91, 7.113, 7.808], [4.909, 0.551, 8.696], [1.132, 9.824, 12.225], [7.689, 4.542, 8.379], [4.354, 1.903, 9.397], [3.37, 6.848, 7.941], [3.808, 10.409, 12.04], [9.441, 6.3, 9.947], [10.204, 10.324, 11.602], [0.906, 6.626, 23.523], [0.898, 2.624, 21.955], [0.906, 5.149, 22.139], [4.404, 1.372, 23.535], [4.675, 1.328, 18.51], [4.288, 7.969, 19.711], [2.656, 5.475, 23.955], [0.815, 2.719, 19.356], [9.296, 4.795, 16.654], [6.088, 3.722, 20.333], [6.154, 4.035, 22.429], [6.156, 0.224, 23.961], [0.903, 1.369, 23.535], [7.902, 10.402, 22.141], [9.788, 0.385, 15.089], [7.13, 1.11, 19.715], [1.244, 1.462, 17.674], [7.194, 3.663, 17.819], [2.764, 5.306, 18.353], [4.281, 2.795, 19.787], [7.905, 6.625, 23.525], [4.401, 7.872, 21.947], [0.904, 10.404, 22.133], [2.875, 0.227, 18.298], [2.653, 2.666, 23.909], [7.9, 2.625, 21.949], [6.779, 6.437, 15.744], [8.575, 2.759, 16.689], [6.157, 7.915, 23.903], [7.904, 1.373, 23.533], [4.405, 10.4, 22.146], [2.654, 4.033, 22.433], [2.73, 9.242, 20.282], [2.496, 1.576, 19.828], [2.996, 0.262, 16.321], [7.69, 9.117, 18.101], [6.154, 9.287, 22.431], [9.654, 9.29, 22.419], [6.276, 10.43, 18.446], [1.308, 0.927, 15.652], [1.327, 6.724, 16.924], [4.405, 6.62, 23.53], [2.648, 7.918, 23.9], [9.647, 2.669, 23.911], [7.9, 7.875, 21.94], [0.918, 8.158, 19.92], [4.477, 9.324, 18.286], [9.656, 5.48, 23.953], [4.404, 5.149, 22.14], [6.153, 8.896, 20.208], [9.655, 7.92, 23.89], [6.045, 5.388, 17.554], [4.401, 2.621, 21.95], [2.653, 9.286, 22.425], [4.729, 6.526, 13.748], [9.701, 3.69, 20.345], [9.285, 8.095, 16.28], [5.891, 0.747, 14.428], [8.047, 7.963, 19.577], [9.656, 0.225, 23.951], [6.155, 5.473, 23.953], [2.43, 6.768, 19.692], [7.132, 6.323, 18.899], [7.884, 2.898, 19.796], [2.65, 0.223, 23.954], [1.325, 9.184, 18.211], [7.904, 5.152, 22.138], [0.907, 7.874, 21.936], [6.151, 2.666, 23.904], [9.653, 4.037, 22.434], [2.502, 4.881, 16.157], [8.014, 2.446, 14.621], [4.937, 4.755, 15.629], [9.382, 2.215, 18.388], [3.089, 8.018, 11.839], [0.845, 9.272, 15.785], [0.312, 5.313, 14.584], [10.036, 7.379, 18.621], [3.549, 5.193, 14.836], [9.657, 9.075, 20.385], [4.417, 4.126, 18.234], [1.005, 4.242, 18.002], [7.361, 0.726, 14.963], [8.0, 3.52, 13.4], [7.837, 9.486, 14.703], [7.272, 1.002, 16.719], [0.374, 4.545, 16.198], [4.474, 6.599, 18.175], [0.417, 8.086, 17.106], [2.583, 4.046, 20.076], [9.567, 9.102, 14.919], [2.353, 6.715, 14.015], [3.462, 7.254, 13.047], [6.978, 4.718, 13.687], [0.159, 2.905, 15.826], [10.329, 7.842, 13.895], [6.502, 6.248, 14.084]]}, "structure_after_r2SCAN": {"cell_angstrom": [10.5, 10.5, 29.0], "elements": "O Si O O O Si Si Si Si O O Si O O Si O O Si O O O Si O O O O O Si Si Si O O O O O Si O Si O Si O O O Si Si O O O Si Si O O Si O Si O O O O O O Si O O Si O O O O O O Si Hf O O Hf O Hf O Hf O O Hf O Hf O O O O O Hf Hf Hf O O Hf O O O Hf O Hf O Hf O O O O Hf Hf Hf Hf O Hf O O O Hf O O O O O Hf O Hf O O O O Hf O O O O Hf O O O O O Hf O O O O O O O O V O O O V Be O O V O V O V O Be O O O V", "tags": "0001011010000111101011011110001101000101110000011001111010000110010101112222112111222211111122212211222211112211122221122121221111122111212222111111111111111111111111111", "positions_angstrom": [[9.705, 2.914, 5.121], [5.353, 4.503, 6.531], [2.316, 9.972, 5.645], [5.816, 3.868, 10.521], [0.91, 6.389, 7.461], [0.499, 6.327, 10.416], [5.346, 10.51, 11.454], [0.956, 6.766, 5.862], [0.829, 6.799, 13.53], [6.154, 0.969, 7.727], [7.594, 1.298, 5.559], [10.492, 2.656, 8.271], [0.578, 3.699, 7.175], [7.887, 8.369, 10.362], [4.857, 2.591, 10.772], [1.389, 7.475, 9.672], [2.366, 10.128, 9.923], [9.18, 1.547, 5.897], [5.363, 10.056, 9.884], [6.654, 5.392, 6.152], [1.038, 3.516, 11.882], [2.601, 9.643, 11.456], [1.204, 1.643, 8.649], [2.01, 2.015, 13.827], [7.576, 7.455, 12.947], [5.857, 1.548, 11.521], [8.896, 3.874, 12.069], [7.882, 5.614, 7.158], [3.874, 9.891, 6.182], [2.011, 6.292, 8.647], [0.617, 6.352, 12.002], [6.653, 6.199, 9.911], [5.508, 2.968, 6.014], [3.068, 4.362, 13.505], [10.183, 0.298, 5.548], [0.75, 9.684, 6.111], [4.953, 0.424, 5.479], [8.018, 7.017, 9.485], [9.308, 1.839, 7.496], [2.359, 3.085, 12.7], [10.271, 10.283, 9.984], [3.537, 2.858, 11.624], [0.666, 5.363, 5.039], [6.073, 1.426, 6.161], [3.725, 6.947, 6.344], [9.153, 5.271, 6.313], [5.13, 4.514, 8.152], [1.494, 5.135, 9.684], [10.058, 3.05, 11.363], [10.303, 4.247, 5.854], [4.221, 5.457, 5.887], [9.958, 3.175, 9.725], [1.078, 0.063, 9.047], [9.041, 9.629, 12.287], [6.306, 4.744, 9.274], [3.804, 10.355, 7.746], [9.912, 1.513, 11.871], [2.442, 7.147, 5.408], [4.506, 8.368, 6.107], [0.769, 9.697, 7.744], [0.193, 8.203, 5.645], [7.717, 8.728, 11.931], [6.366, 9.545, 12.211], [7.91, 7.113, 7.808], [4.909, 0.551, 8.696], [1.177, 10.016, 12.202], [7.689, 4.542, 8.379], [4.372, 1.921, 9.376], [3.37, 6.848, 7.941], [3.84, 10.537, 12.037], [9.44, 6.336, 9.941], [10.245, 10.485, 11.576], [0.946, 7.179, 23.271], [0.938, 3.177, 21.703], [0.946, 5.702, 21.887], [4.444, 1.925, 23.284], [4.67, 1.764, 18.272], [4.324, 8.432, 19.478], [2.696, 6.028, 23.704], [0.82, 3.13, 19.203], [9.336, 5.146, 16.518], [6.116, 4.293, 20.073], [6.194, 4.588, 22.177], [6.196, 0.777, 23.71], [0.943, 1.922, 23.283], [7.942, 10.956, 21.889], [9.776, 0.675, 14.836], [7.043, 1.645, 19.528], [1.216, 1.793, 17.548], [7.23, 4.077, 17.606], [2.798, 5.744, 18.171], [4.336, 3.25, 19.551], [7.945, 7.178, 23.274], [4.441, 8.426, 21.696], [0.944, 10.957, 21.882], [2.903, 0.66, 18.131], [2.693, 3.219, 23.658], [7.94, 3.178, 21.698], [6.842, 6.746, 15.644], [8.595, 3.102, 16.519], [6.197, 8.468, 23.651], [7.944, 1.927, 23.282], [4.445, 10.953, 21.895], [2.694, 4.587, 22.182], [2.755, 9.75, 20.014], [2.548, 2.069, 19.642], [2.988, 0.61, 16.151], [7.746, 9.597, 17.903], [6.194, 9.84, 22.179], [9.694, 9.843, 22.168], [6.292, 10.879, 18.266], [1.282, 1.229, 15.528], [1.347, 7.061, 16.732], [4.445, 7.173, 23.279], [2.688, 8.471, 23.649], [9.687, 3.223, 23.66], [7.94, 8.428, 21.689], [0.951, 8.63, 19.677], [4.516, 9.749, 18.047], [9.696, 6.033, 23.701], [4.444, 5.702, 21.888], [6.184, 9.408, 19.976], [9.695, 8.474, 23.639], [6.096, 5.801, 17.427], [4.441, 3.174, 21.698], [2.693, 9.839, 22.174], [4.809, 6.787, 13.58], [9.732, 4.219, 20.097], [9.29, 8.457, 16.101], [5.885, 1.06, 14.298], [8.105, 8.448, 19.37], [9.696, 0.779, 23.699], [6.195, 6.027, 23.702], [2.467, 7.253, 19.467], [7.184, 6.799, 18.718], [7.901, 3.396, 19.576], [2.69, 0.776, 23.702], [1.36, 9.557, 17.927], [7.944, 5.706, 21.886], [0.947, 8.428, 21.685], [6.191, 3.219, 23.653], [9.693, 4.59, 22.183], [2.546, 5.185, 15.986], [8.062, 2.716, 14.47], [5.001, 5.071, 15.457], [9.385, 2.601, 18.24], [3.118, 8.161, 11.711], [0.86, 9.581, 15.536], [0.356, 5.561, 14.456], [10.058, 7.788, 18.442], [3.596, 5.468, 14.675], [9.715, 9.607, 20.127], [4.43, 4.548, 17.996], [1.064, 4.61, 17.834], [7.365, 1.02, 14.82], [8.04, 3.763, 13.278], [7.802, 9.794, 14.597], [7.295, 1.387, 16.563], [0.404, 4.851, 16.073], [4.519, 7.018, 17.999], [0.435, 8.428, 16.893], [2.659, 4.539, 19.887], [9.58, 9.407, 14.7], [2.418, 6.988, 13.925], [3.531, 7.471, 12.941], [7.029, 4.948, 13.599], [0.157, 3.206, 15.698], [10.379, 8.074, 13.769], [6.54, 6.471, 14.002]]}, "run_times": ["melt and quench of 2 cells with the learned potential PET-MAD, 64 runs (169 atoms): 3,076 to 5,686 s each on 4 vCPUs (AMD EPYC, Intel Xeon).", "r²SCAN relaxation, 127 runs (169 atoms): 107 to 1,197 s each on 16 vCPUs (AMD EPYC, Intel Xeon).", "HSE06 single point, 4 runs (169 atoms): 589 to 665 s each on 16 vCPUs (AMD EPYC)."]}